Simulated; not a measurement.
{"formula": "FeZrBr7", "space_group": "Pc", "property": "band gap", "method": {"name": "HSE06, without phonons or spin–orbit coupling", "program": "dft", "known_error": "In our tests on 44 magnetic insulators of 3d metals, HSE06 missed the measured gap, mostly an edge of absorption, by 0.7 eV on average, and was usually too wide."}, "notes": ["Whether the gap is direct is judged in the zone of the magnetic cell, which is twice as large as the crystal's primitive cell and folds its bands.", "Excitations within a partly filled d shell can absorb light far below this gap.", "The remaining notes are on the crystal's structure and ground state.", "r²SCAN+U+rVV10 can choose the wrong magnetic order, or give one to a crystal that really has none."], "caution": "The crystal's structure or ground state is in some doubt; see the notes after the results.", "values": {"band_gap_eV": 2.71, "gap_type": "indirect", "least_direct_gap_eV": 2.75, "sizes_of_the_largest_moments_within_atomic_spheres_μB": {"Fe": 3.88, "Br": 0.2}}, "structure": {"cell": {"a": 6.732, "b": 6.294, "c": 15.191, "beta": 103.79}, "sites": [["Fe", "2a", 0, 0.1068, 0], ["Zr", "2a", 0.2978, 0.5278, 0.1478], ["Br", "2a", 0.0186, 0.2701, 0.4934], ["Br", "2a", 0.1598, 0.2336, 0.749], ["Br", "2a", 0.3281, 0.2618, 1.0027], ["Br", "2a", 0.5021, 0.2798, 0.2614], ["Br", "2a", 0.5762, 0.2483, 0.6141], ["Br", "2a", 0.7508, 0.2138, 0.8788], ["Br", "2a", 0.945, 0.2692, 0.1348]], "relaxed_in": "r²SCAN+U+rVV10 (U = 2.5 eV on Fe)", "starting_structure": "a calculated one from the Open Quantum Materials Database"}, "ground_state": {"method": "r²SCAN+U+rVV10", "program": "dft", "energy_above_hull_meV_per_atom": 63, "band_gap_eV": 1.98, "magnetic_order": "antiferromagnetic"}, "notes_on_the_results": {"notes": ["The remaining notes are on the crystal's structure and ground state.", "The crystal's relaxation moved far from the starting structure."]}, "run_times": {"this_property": ["HSE06 single point with band energies (36 atoms, 4 k-points, bands at 8 k-points, spin-polarised): 2.9 min on 32 vCPUs (AMD EPYC)."]}}